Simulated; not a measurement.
{"formula": "Sr4NiRh3O12", "space_group": "Im-3m", "property": "orbital make-up of the electronic states", "method": {"name": "r²SCAN+U (U = 2.4 eV on Ni), with Löwdin's projections of the states", "program": "our DFT code", "known_error": "In our tests on eleven compounds of Cr to Ni, VASP's U, which acts on other orbitals than our DFT code's, gave the d states 1 to 9 points more of the valence edge, in one made the lowest empty state another band's, and moved the d states' centre up by up to 0.4 eV and the anion's p down by up to 0.6 in the five where those were compared, while another choice of orbitals often changes a share by 10 to 60% of itself."}, "notes": ["Our DFT code projects the states on free atoms' orbitals, made orthogonal by Löwdin's method, and our own script averages over energy, so counts and shares are approximate.", "A shell's centre is the mean energy of the middle 80% of its filled states, over all its element's atoms, and its marks are the means around their 10% and 90% points. Its count includes its share of the bonds, so a formally empty shell has one too.", "What a shell has below the lowest energy that is counted, as in the 2s bands of N, O and F, is left out, so its count can be short.", "Energies are from the Fermi level, and states are counted down to −12 eV. A shell may have gaps between its marks, so its centre is a mean and needn't be a level. Weight in a distant band can pull a mark far out, and the centre too.", "The U lowers the filled states of the shell that it acts on and raises the empty ones, so these figures depend on its size.", "Densities of states are of both spins, and are converged to about 5%, except beside narrow peaks and in dips. Those at the Fermi level are averaged over about 0.1 eV, so beside a steep edge they take in its tail.", "The rest of the states lies in shells that aren't named, such as most elements' outer s, or in no orbital, as between the atoms. Most metals' empty p shells aren't projected on, so their neighbours' counts and shares take in part of that weight.", "The empty d shell of Sr is projected on for the shares, and not for the counts.", "The d shell of Sr is wide enough to take in part of the neighbours' states, so its weight at the Fermi level can be too high.", "The remaining notes are on the crystal's structure and ground state.", "r²SCAN+U can choose the wrong magnetic order, or give one to a crystal that really has none."], "caution": "The crystal's structure or ground state is in some doubt; see the notes after the results.", "structure": {"cell": {"a": 7.868}, "sites": [["Sr", "8c", 0.25, 0.25, 0.25], ["Ni", "2a", 0, 0, 0], ["Rh", "6b", 0, 0.5, 0.5], ["O", "12d", 0.25, 0, 0.5], ["O", "12e", 0.2563, 0, 0]], "relaxed_in": "r²SCAN+U (U = 2.4 eV on Ni)", "starting_structure": "a calculated one from the Alexandria database"}, "values": {"filled_shells": {"Ni 3d": {"electrons_per_atom": 8.1, "centre_eV": -3.6, "lower_mark_eV": -6.1, "upper_mark_eV": -1.4}, "Rh 4d": {"electrons_per_atom": 6.7, "centre_eV": -4.62, "lower_mark_eV": -7.2, "upper_mark_eV": -0.7}, "O 2p": {"electrons_per_atom": 5.0, "centre_eV": -3.38, "lower_mark_eV": -6.5, "upper_mark_eV": -1.1}}, "states_at_the_fermi_level_per_eV_per_atom": 0.29, "mean_states_per_eV_per_atom_in_ranges_from_the_fermi_level": {"−1.5 to 0 eV": 0.56, "−0.3 to 0 eV": 0.13, "0 to 0.3 eV": 0.61, "0 to 1.5 eV": 0.26}, "shares_at_the_fermi_level_percent": {"Rh 4d": 52, "O 2p": 38, "Sr 4d": 4, "Ni 3d": 1, "the rest": 5}, "states_at_the_fermi_level_per_eV_per_atom_of_its_element": {"Sr 4d": 0.055, "Ni 3d": 0.055, "Rh 4d": 1.01, "O 2p": 0.18}}, "ground_state": {"method": "r²SCAN+U", "program": "our DFT code", "energy_above_hull_meV_per_atom": 41, "magnetic_order": "ferromagnetic"}, "notes_on_the_results": {"notes": ["Within 1.5 eV of the Fermi level the density of states, per eV and atom and averaged over about 0.1 eV, is highest (1.04) at the lower end of that range. Within 1.5 eV of the Fermi level it is lowest (0.078) at +1.05 eV.", "The remaining notes are on the crystal's structure and ground state.", "The electrons with a U may settle in several states, and this is the lowest that a search found in this cell.", "The crystal comes out as a metal with its U, which suits insulators: a U favours moments, and an order of charges or orbitals that would open a gap can be missed.", "The ground state leaves out spin–orbit coupling, which is strong on Rh, and can change or remove the moments, and with them the order and any gap."]}, "run_times": {"this_property": ["Our DFT code, r²SCAN+U single point with density of states, 2 runs (20 atoms, 7×7×7 k-mesh, 12×12×12 k-mesh for the density of states, spin-polarised): 44 to 51 s each on 16 vCPUs (AMD EPYC).", "Of these, the runs added for the analysis of the shells (methods run: r²SCAN+U) used 14 vCPU-minutes.", "Of these, the runs added for the analysis of the Fermi level (methods run: r²SCAN+U) used 12 vCPU-minutes.", "A calculation may also rest on runs that weren't added for it."]}}